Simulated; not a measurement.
{"material": "amorphous Zr₀.₇Ti₀.₃O₂ on Si", "family": "amorphous insulators on silicon, germanium and other cubic channels", "design": {"channel": "Si", "host": "Zr", "guest": "Ti", "share": 0.3, "nitrogen": 0}, "what": "one periodic stack of amorphous Zr₀.₇Ti₀.₃O₂ and Si(001), with two interfaces", "formula": "Ti11Zr26O90Si88", "method": "A stack is periodic, with two abrupt interfaces on Si(001), and has no native oxide, interlayer, hydrogen or fixed charge. The insulator has just enough extra anions to take the electrons of the faces' cut bonds. The insulator was melted and quenched between the faces by the learned potential PET-MAD, with every mass set to 25 u, under restraints that keep the channel whole, its back bonds free of anions, the anions apart and the film unpolarised. Then r²SCAN relaxed it for up to about eight steps at one k-point, with the channel's inner planes held, and lined up the two sides by the potentials at their atoms. The insulator's edges are medians over 6 cells of the glass alone, which PET-MAD quenched and r²SCAN relaxed. They are from PBE0 with 1/ε∞ of exact exchange, in one snapshot of PET-MAD's zero-point and 300 K vibrations. The channel's edges are HSE06's at r²SCAN's lattice, with the valence edge raised as spin–orbit coupling raises r²SCAN's. The code is our DFT code, but for the channel's lattice and spin–orbit shift and the glass's ε∞, which are VASP's.", "check_against_measurements": {"summary": "This method failed its check, against internal photoemission from one group on 12 channels and photoemission from seven groups on silicon. Between channels, a change in the insulator's conduction edge over the channel's valence edge was 0.68 eV off (root mean square), where 0.5 was allowed and predicting no change gives 0.70. A change of insulator was 0.69 eV off for electrons, against 0.64, and 0.87 for holes, against 0.92. Without silica, both were about twice as far off as predicting no change. Against internal photoemission, the conduction edges of insulators other than silica lay 0.5 eV too low on silicon, on average, and 0.5 eV too high on germanium. Barriers for holes were 0.7 eV too high on average, and Al₂O₃'s and HfO₂'s on silicon 0.9 to 2.3 eV too high. Nine of the alloy channels weren't compared, SiGe among them. The channel's gap, which the barrier for electrons subtracts, is unchecked, as are the density, the permittivity and the bonds.", "properties": {}}, "caveats": ["The potential feels no long-range field, and it sets where the ions near the interface end up, and so the interface's dipole. Melting eight pairs again in r²SCAN moved their mean barriers by up to 0.7 eV, and the standard errors leave that out.", "A stack has a gap if r²SCAN gives it over 0.3 eV at its one k-point. The others are averaged in, and the mean is unsound if they are the majority.", "By our own rule, a cell is partly crystallised if its cations' strongest Bragg peak is over half a perfect crystal's. Glassy ones have 0.15 to 0.4 of it, and some lie between.", "The hybrid's gaps of these glasses can miss those of real films by about 2 eV either way. Silica's is 9.9 eV against a measured 8.9 (Afanas'ev and Stesmans, 2000)."], "why_null": "On silicon, melts by this potential put the conduction edges of Al₂O₃, AlN and ZrO₂ 0.9 to 1.7 eV below those from internal photoemission, so such melts' barriers are left null where the cations are mostly Al or mostly Zr.", "against_photoemission": "This very pair wasn't compared. In the check's ZrO₂ on Si, the insulator's conduction edge over the channel's valence edge is 0.57 eV below the median of 3 series of measurements (whose values span 1.0 eV), and the barrier for holes is 0.30 eV above the median of 3 series of measurements (whose values span 0.6 eV). This design may miss by another amount.", "this_stack": {"electron_barrier_ev": null, "hole_barrier_ev": null, "r2scan_gap_at_one_k_point_ev": 0.445}, "mean_of_all_stacks": {"electron_barrier_ev": null, "hole_barrier_ev": null, "percent_with_a_gap": 70.0}, "partly_crystallised": false, "strongest_bragg_peak_of_the_cations": 0.349, "mean_atom_of_the_channel_faces": {"bonds_to_insulator_anions": 2.0, "bonds_to_insulator_cations": 0.0, "bonds_along_the_face": 0.0, "share_with_under_four_bonds": 0.0}, "largest_force_left_ev_angstrom": 0.046, "quench_ps": 14.1, "structure_from_learned_potential": {"lattice_angstrom": [[10.88, 0.0, 0.0], [0.0, 10.88, 0.0], [0.0, 0.0, 30.06]], "sites_fractional": [["Si", 0.9818, 0.985, 0.4465], ["Si", 0.2774, 0.2724, 0.4555], ["Si", 0.9749, 0.4777, 0.4563], ["Si", 0.2663, 0.7736, 0.45], ["Si", 0.483, 0.9739, 0.4521], ["Si", 0.7572, 0.2812, 0.4552], ["Si", 0.4766, 0.4893, 0.4532], ["Si", 0.7856, 0.7717, 0.457], ["Si", 0.1244, 0.3736, 0.4116], ["Si", 0.3784, 0.125, 0.4094], ["Si", 0.1235, 0.8751, 0.404], ["Si", 0.3701, 0.6258, 0.4066], ["Si", 0.6227, 0.3859, 0.4076], ["Si", 0.8628, 0.1301, 0.4091], ["Si", 0.63, 0.8669, 0.4105], ["Si", 0.8783, 0.6244, 0.4093], ["Si", 0.9991, 0.2489, 0.3642], ["Si", 0.2517, 0.004, 0.3621], ["Si", 0.9999, 0.7462, 0.3615], ["Si", 0.245, 0.4984, 0.3629], ["Si", 0.502, 0.2516, 0.3632], ["Si", 0.7458, 0.9991, 0.3632], ["Si", 0.5023, 0.7476, 0.3629], ["Si", 0.7509, 0.5048, 0.3624], ["Si", 0.125, 0.125, 0.3167], ["Si", 0.375, 0.375, 0.3167], ["Si", 0.125, 0.625, 0.3167], ["Si", 0.375, 0.875, 0.3167], ["Si", 0.625, 0.125, 0.3167], ["Si", 0.875, 0.375, 0.3167], ["Si", 0.625, 0.625, 0.3167], ["Si", 0.875, 0.875, 0.3167], ["Si", 0.0, 0.0, 0.2714], ["Si", 0.25, 0.25, 0.2714], ["Si", 0.0, 0.5, 0.2714], ["Si", 0.25, 0.75, 0.2714], ["Si", 0.5, 0.0, 0.2714], ["Si", 0.75, 0.25, 0.2714], ["Si", 0.5, 0.5, 0.2714], ["Si", 0.75, 0.75, 0.2714], ["Si", 0.125, 0.375, 0.2262], ["Si", 0.375, 0.125, 0.2262], ["Si", 0.125, 0.875, 0.2262], ["Si", 0.375, 0.625, 0.2262], ["Si", 0.625, 0.375, 0.2262], ["Si", 0.875, 0.125, 0.2262], ["Si", 0.625, 0.875, 0.2262], ["Si", 0.875, 0.625, 0.2262], ["Si", 0.0, 0.25, 0.181], ["Si", 0.25, 0.0, 0.181], ["Si", 0.0, 0.75, 0.181], ["Si", 0.25, 0.5, 0.181], ["Si", 0.5, 0.25, 0.181], ["Si", 0.75, 0.0, 0.181], ["Si", 0.5, 0.75, 0.181], ["Si", 0.75, 0.5, 0.181], ["Si", 0.125, 0.125, 0.1357], ["Si", 0.375, 0.375, 0.1357], ["Si", 0.125, 0.625, 0.1357], ["Si", 0.375, 0.875, 0.1357], ["Si", 0.625, 0.125, 0.1357], ["Si", 0.875, 0.375, 0.1357], ["Si", 0.625, 0.625, 0.1357], ["Si", 0.875, 0.875, 0.1357], ["Si", 0.0067, 0.9965, 0.09], ["Si", 0.2475, 0.2497, 0.0892], ["Si", 0.9982, 0.5041, 0.091], ["Si", 0.2476, 0.751, 0.09], ["Si", 0.4995, 0.0012, 0.0887], ["Si", 0.7474, 0.2499, 0.0906], ["Si", 0.5041, 0.4996, 0.0907], ["Si", 0.7465, 0.7492, 0.0894], ["Si", 0.123, 0.3832, 0.0459], ["Si", 0.3699, 0.1217, 0.0426], ["Si", 0.1245, 0.8688, 0.0408], ["Si", 0.3792, 0.6279, 0.0479], ["Si", 0.6232, 0.3727, 0.0436], ["Si", 0.8814, 0.1277, 0.0485], ["Si", 0.6234, 0.8738, 0.0425], ["Si", 0.8714, 0.6226, 0.0446], ["Si", 0.9804, 0.2749, 0.0027], ["Si", 0.2684, 0.9762, 0.9953], ["Si", 0.9733, 0.7612, 0.9968], ["Si", 0.2704, 0.4905, 0.0031], ["Si", 0.4703, 0.2731, 0.9997], ["Si", 0.78, 0.9816, 0.0051], ["Si", 0.4752, 0.7665, 0.9979], ["Si", 0.77, 0.4765, 0.999], ["O", 0.8157, 0.1975, 0.8117], ["O", 0.0848, 0.5212, 0.6219], ["O", 0.7407, 0.8287, 0.6038], ["O", 0.3883, 0.3707, 0.4666], ["Zr", 0.1514, 0.7281, 0.6412], ["O", 0.0233, 0.1318, 0.7525], ["O", 0.4861, 0.91, 0.6224], ["O", 0.2368, 0.989, 0.7489], ["Ti", 0.194, 0.4482, 0.6587], ["O", 0.0346, 0.7424, 0.5802], ["O", 0.9624, 0.5617, 0.7056], ["O", 0.827, 0.4329, 0.7905], ["O", 0.9902, 0.6522, 0.8311], ["O", 0.2315, 0.5968, 0.6871], ["Zr", 0.9482, 0.9954, 0.708], ["Zr", 0.5488, 0.3174, 0.8928], ["O", 0.3401, 0.4077, 0.6311], ["Zr", 0.8477, 0.7265, 0.5663], ["Zr", 0.7966, 0.8049, 0.8157], ["Ti", 0.2613, 0.0345, 0.8031], ["Zr", 0.143, 0.6162, 0.5441], ["O", 0.2724, 0.6802, 0.5922], ["Zr", 0.7794, 0.0855, 0.8975], ["O", 0.0598, 0.0481, 0.4859], ["Zr", 0.1454, 0.0903, 0.5411], ["O", 0.9497, 0.4668, 0.8966], ["O", 0.8773, 0.0844, 0.6553], ["O", 0.7151, 0.5336, 0.9531], ["O", 0.9142, 0.925, 0.7736], ["O", 0.8263, 0.3354, 0.7047], ["O", 0.1293, 0.0335, 0.8428], ["O", 0.2557, 0.8578, 0.6628], ["O", 0.6379, 0.902, 0.7948], ["Zr", 0.4492, 0.9518, 0.5562], ["O", 0.3728, 0.7253, 0.7739], ["Zr", 0.5337, 0.4613, 0.6482], ["O", 0.9964, 0.7027, 0.9485], ["O", 0.8558, 0.6868, 0.7654], ["O", 0.6824, 0.1819, 0.5935], ["Zr", 0.8673, 0.3562, 0.8574], ["O", 0.3646, 0.3776, 0.9916], ["O", 0.5518, 0.2851, 0.6788], ["Ti", 0.5946, 0.2565, 0.5533], ["O", 0.4963, 0.5382, 0.707], ["O", 0.2207, 0.029, 0.948], ["Ti", 0.6519, 0.9916, 0.7266], ["O", 0.6087, 0.0563, 0.6749], ["O", 0.0, 0.8123, 0.6825], ["O", 0.7682, 0.8702, 0.7029], ["O", 0.5146, 0.235, 0.95], ["O", 0.4081, 0.9561, 0.8226], ["O", 0.214, 0.7166, 0.4964], ["Zr", 0.3967, 0.9579, 0.6791], ["Zr", 0.6273, 0.7834, 0.6512], ["O", 0.284, 0.4886, 0.5428], ["Zr", 0.8796, 0.4691, 0.6479], ["O", 0.5376, 0.6348, 0.6182], ["O", 0.2043, 0.7434, 0.8933], ["O", 0.8717, 0.3703, 0.9871], ["Ti", 0.0239, 0.1689, 0.6278], ["Zr", 0.9587, 0.07, 0.8133], ["O", 0.2324, 0.2639, 0.8796], ["O", 0.6115, 0.3398, 0.7625], ["O", 0.2363, 0.2361, 0.5071], ["O", 0.219, 0.5177, 0.8694], ["Ti", 0.869, 0.7147, 0.706], ["O", 0.359, 0.137, 0.695], ["O", 0.7444, 0.7212, 0.8713], ["O", 0.6171, 0.6569, 0.7911], ["Zr", 0.3442, 0.5619, 0.7441], ["O", 0.5352, 0.013, 0.5005], ["Zr", 0.44, 0.6125, 0.5582], ["O", 0.3729, 0.8712, 0.9847], ["Ti", 0.596, 0.4899, 0.7975], ["Ti", 0.4966, 0.7778, 0.8072], ["O", 0.102, 0.0747, 0.6744], ["Zr", 0.7354, 0.2089, 0.6571], ["Zr", 0.9884, 0.5375, 0.7783], ["O", 0.8715, 0.373, 0.4682], ["O", 0.1763, 0.2288, 0.5932], ["O", 0.6796, 0.2535, 0.5005], ["O", 0.8773, 0.8755, 0.9898], ["O", 0.2375, 0.5653, 0.9582], ["O", 0.7503, 0.6418, 0.6724], ["O", 0.8576, 0.9522, 0.8557], ["O", 0.3669, 0.88, 0.463], ["O", 0.2574, 0.2014, 0.7889], ["O", 0.8463, 0.5682, 0.5926], ["Zr", 0.1893, 0.1872, 0.7218], ["O", 0.4757, 0.484, 0.9043], ["O", 0.9525, 0.1724, 0.8785], ["Zr", 0.1299, 0.143, 0.9074], ["O", 0.504, 0.6998, 0.9497], ["O", 0.177, 0.5131, 0.7735], ["O", 0.0393, 0.3712, 0.8184], ["O", 0.3314, 0.3531, 0.7275], ["O", 0.5338, 0.1038, 0.7593], ["O", 0.7744, 0.1151, 0.7312], ["Zr", 0.2224, 0.3785, 0.8262], ["Zr", 0.6271, 0.6151, 0.9034], ["O", 0.0057, 0.0665, 0.5818], ["O", 0.7048, 0.4052, 0.6375], ["O", 0.4768, 0.7797, 0.5422], ["O", 0.4772, 0.7118, 0.8623], ["O", 0.6621, 0.4617, 0.8541], ["O", 0.4301, 0.476, 0.8013], ["O", 0.4862, 0.2197, 0.8409], ["O", 0.9138, 0.2983, 0.6233], ["O", 0.5122, 0.4028, 0.574], ["O", 0.7443, 0.0486, 0.959], ["Ti", 0.4674, 0.2511, 0.7272], ["O", 0.4456, 0.1752, 0.56], ["Zr", 0.0588, 0.6226, 0.8926], ["Zr", 0.3243, 0.3206, 0.5675], ["Zr", 0.337, 0.6337, 0.9051], ["O", 0.2714, 0.9701, 0.5552], ["O", 0.7661, 0.7167, 0.5066], ["O", 0.887, 0.8816, 0.4673], ["O", 0.5246, 0.8555, 0.7087], ["Ti", 0.5373, 0.0667, 0.8226], ["O", 0.1101, 0.3202, 0.6829], ["Ti", 0.7731, 0.2854, 0.7583], ["O", 0.5122, 0.5562, 0.4992], ["O", 0.6213, 0.0374, 0.8723], ["O", 0.0207, 0.5349, 0.5035], ["O", 0.7315, 0.2686, 0.8967], ["O", 0.0471, 0.2161, 0.9601]]}, "structure_after_r2scan": {"lattice_angstrom": [[10.88, 0.0, 0.0], [0.0, 10.88, 0.0], [0.0, 0.0, 30.06]], "sites_fractional": [["Si", 0.9807, 0.9822, 0.4463], ["Si", 0.2779, 0.2719, 0.454], ["Si", 0.974, 0.4825, 0.456], ["Si", 0.2716, 0.7771, 0.4496], ["Si", 0.4857, 0.9773, 0.449], ["Si", 0.7614, 0.2824, 0.4543], ["Si", 0.4799, 0.485, 0.4514], ["Si", 0.7842, 0.7692, 0.4547], ["Si", 0.1244, 0.3764, 0.4123], ["Si", 0.3777, 0.1261, 0.408], ["Si", 0.125, 0.8753, 0.4044], ["Si", 0.3731, 0.6266, 0.4071], ["Si", 0.6257, 0.3838, 0.4068], ["Si", 0.8652, 0.1302, 0.4095], ["Si", 0.6306, 0.8668, 0.4091], ["Si", 0.8784, 0.6247, 0.4079], ["Si", 0.9999, 0.2501, 0.3642], ["Si", 0.2516, 0.0032, 0.3614], ["Si", 0.0014, 0.7472, 0.361], ["Si", 0.2461, 0.4999, 0.363], ["Si", 0.5026, 0.2519, 0.3623], ["Si", 0.7476, 0.0003, 0.3628], ["Si", 0.5026, 0.7478, 0.3621], ["Si", 0.7516, 0.5043, 0.3614], ["Si", 0.125, 0.125, 0.3167], ["Si", 0.375, 0.375, 0.3167], ["Si", 0.125, 0.625, 0.3167], ["Si", 0.375, 0.875, 0.3167], ["Si", 0.625, 0.125, 0.3167], ["Si", 0.875, 0.375, 0.3167], ["Si", 0.625, 0.625, 0.3167], ["Si", 0.875, 0.875, 0.3167], ["Si", 0.0, 0.0, 0.2714], ["Si", 0.25, 0.25, 0.2714], ["Si", 0.0, 0.5, 0.2714], ["Si", 0.25, 0.75, 0.2714], ["Si", 0.5, 0.0, 0.2714], ["Si", 0.75, 0.25, 0.2714], ["Si", 0.5, 0.5, 0.2714], ["Si", 0.75, 0.75, 0.2714], ["Si", 0.125, 0.375, 0.2262], ["Si", 0.375, 0.125, 0.2262], ["Si", 0.125, 0.875, 0.2262], ["Si", 0.375, 0.625, 0.2262], ["Si", 0.625, 0.375, 0.2262], ["Si", 0.875, 0.125, 0.2262], ["Si", 0.625, 0.875, 0.2262], ["Si", 0.875, 0.625, 0.2262], ["Si", 0.0, 0.25, 0.181], ["Si", 0.25, 0.0, 0.181], ["Si", 0.0, 0.75, 0.181], ["Si", 0.25, 0.5, 0.181], ["Si", 0.5, 0.25, 0.181], ["Si", 0.75, 0.0, 0.181], ["Si", 0.5, 0.75, 0.181], ["Si", 0.75, 0.5, 0.181], ["Si", 0.125, 0.125, 0.1357], ["Si", 0.375, 0.375, 0.1357], ["Si", 0.125, 0.625, 0.1357], ["Si", 0.375, 0.875, 0.1357], ["Si", 0.625, 0.125, 0.1357], ["Si", 0.875, 0.375, 0.1357], ["Si", 0.625, 0.625, 0.1357], ["Si", 0.875, 0.875, 0.1357], ["Si", 0.0058, 0.9968, 0.0898], ["Si", 0.2476, 0.2495, 0.0896], ["Si", 0.9986, 0.5036, 0.0911], ["Si", 0.248, 0.7507, 0.0899], ["Si", 0.5004, 0.9999, 0.0891], ["Si", 0.7479, 0.2493, 0.0906], ["Si", 0.5033, 0.5003, 0.0909], ["Si", 0.7468, 0.7488, 0.0896], ["Si", 0.1233, 0.3825, 0.0459], ["Si", 0.3703, 0.1207, 0.0436], ["Si", 0.1248, 0.8693, 0.0408], ["Si", 0.3783, 0.6266, 0.0471], ["Si", 0.6226, 0.373, 0.0443], ["Si", 0.8794, 0.1261, 0.0477], ["Si", 0.6233, 0.8724, 0.0422], ["Si", 0.8711, 0.6222, 0.0447], ["Si", 0.9793, 0.275, 0.0037], ["Si", 0.2707, 0.9757, 0.9965], ["Si", 0.9736, 0.7613, 0.998], ["Si", 0.2705, 0.4882, 0.0027], ["Si", 0.47, 0.2726, 0.0019], ["Si", 0.7791, 0.9793, 0.0045], ["Si", 0.475, 0.7654, 0.9979], ["Si", 0.7694, 0.4754, 0.0], ["O", 0.8229, 0.1899, 0.812], ["O", 0.0886, 0.5154, 0.6223], ["O", 0.7586, 0.8157, 0.5994], ["O", 0.3906, 0.3675, 0.4659], ["Zr", 0.164, 0.726, 0.6407], ["O", 0.0183, 0.1435, 0.7512], ["O", 0.5064, 0.9091, 0.6137], ["O", 0.2037, 0.9864, 0.7572], ["Ti", 0.1969, 0.4425, 0.6584], ["O", 0.0443, 0.7361, 0.58], ["O", 0.966, 0.5517, 0.7066], ["O", 0.8334, 0.4236, 0.7902], ["O", 0.985, 0.6641, 0.8323], ["O", 0.2361, 0.593, 0.6866], ["Zr", 0.9576, 0.9909, 0.7082], ["Zr", 0.5512, 0.3112, 0.896], ["O", 0.341, 0.4019, 0.6292], ["Zr", 0.8605, 0.7127, 0.5607], ["Zr", 0.8302, 0.7982, 0.8195], ["Ti", 0.2658, 0.0331, 0.8066], ["Zr", 0.1508, 0.6149, 0.5425], ["O", 0.2809, 0.6726, 0.5916], ["Zr", 0.7885, 0.0787, 0.8971], ["O", 0.0561, 0.041, 0.4874], ["Zr", 0.1464, 0.086, 0.5408], ["O", 0.9522, 0.4685, 0.8946], ["O", 0.8846, 0.0849, 0.6568], ["O", 0.7155, 0.5301, 0.9529], ["O", 0.9289, 0.9255, 0.7741], ["O", 0.8252, 0.3268, 0.7042], ["O", 0.1379, 0.0388, 0.8472], ["O", 0.2731, 0.8555, 0.6604], ["O", 0.6502, 0.8755, 0.7896], ["Zr", 0.4501, 0.9431, 0.5489], ["O", 0.3828, 0.7251, 0.7709], ["Zr", 0.5325, 0.4506, 0.6464], ["O", 0.9981, 0.7016, 0.9492], ["O", 0.861, 0.6843, 0.7643], ["O", 0.6852, 0.1775, 0.5932], ["Zr", 0.871, 0.351, 0.8579], ["O", 0.3645, 0.3755, 0.99], ["O", 0.5496, 0.2756, 0.6776], ["Ti", 0.5975, 0.2488, 0.5519], ["O", 0.4908, 0.5293, 0.7037], ["O", 0.2251, 0.0331, 0.9492], ["Ti", 0.6632, 0.9791, 0.7271], ["O", 0.6133, 0.0507, 0.6753], ["O", 0.0132, 0.8048, 0.6833], ["O", 0.7844, 0.8675, 0.7011], ["O", 0.5187, 0.2298, 0.9526], ["O", 0.4146, 0.9501, 0.8223], ["O", 0.2216, 0.7173, 0.4961], ["Zr", 0.4215, 0.954, 0.6703], ["Zr", 0.6413, 0.7705, 0.6451], ["O", 0.2888, 0.4844, 0.5407], ["Zr", 0.8816, 0.4652, 0.6469], ["O", 0.5473, 0.6254, 0.6156], ["O", 0.2072, 0.7444, 0.8937], ["O", 0.8711, 0.37, 0.987], ["Ti", 0.0298, 0.1676, 0.6289], ["Zr", 0.9734, 0.0716, 0.8131], ["O", 0.2409, 0.2697, 0.8807], ["O", 0.6139, 0.3273, 0.7628], ["O", 0.2368, 0.2325, 0.5057], ["O", 0.2194, 0.5221, 0.8683], ["Ti", 0.8793, 0.7107, 0.7052], ["O", 0.3633, 0.1153, 0.7004], ["O", 0.7398, 0.7156, 0.8679], ["O", 0.6063, 0.6252, 0.7852], ["Zr", 0.3475, 0.5622, 0.7438], ["O", 0.5427, 0.0159, 0.4972], ["Zr", 0.4478, 0.6044, 0.5554], ["O", 0.3736, 0.8702, 0.9838], ["Ti", 0.5866, 0.4685, 0.7997], ["Ti", 0.5136, 0.7631, 0.8048], ["O", 0.1096, 0.0686, 0.6749], ["Zr", 0.7375, 0.2028, 0.6565], ["Zr", 0.9911, 0.5349, 0.7783], ["O", 0.8726, 0.3765, 0.469], ["O", 0.181, 0.2253, 0.5922], ["O", 0.6841, 0.2517, 0.4998], ["O", 0.8776, 0.8746, 0.9882], ["O", 0.2365, 0.5612, 0.9568], ["O", 0.7628, 0.638, 0.67], ["O", 0.882, 0.9478, 0.8572], ["O", 0.3693, 0.8864, 0.465], ["O", 0.2655, 0.1983, 0.7899], ["O", 0.8514, 0.5588, 0.5905], ["Zr", 0.1914, 0.1806, 0.7235], ["O", 0.4774, 0.4799, 0.904], ["O", 0.9589, 0.1745, 0.8783], ["Zr", 0.1366, 0.1489, 0.9095], ["O", 0.5044, 0.6991, 0.9489], ["O", 0.1778, 0.5155, 0.7722], ["O", 0.0448, 0.3714, 0.8179], ["O", 0.3336, 0.3388, 0.7253], ["O", 0.5452, 0.0916, 0.7605], ["O", 0.7781, 0.1043, 0.7321], ["Zr", 0.2301, 0.38, 0.827], ["Zr", 0.6274, 0.6106, 0.9036], ["O", 0.0109, 0.0644, 0.5834], ["O", 0.7063, 0.3999, 0.6378], ["O", 0.4811, 0.77, 0.538], ["O", 0.4821, 0.7008, 0.86], ["O", 0.6638, 0.4526, 0.8547], ["O", 0.4169, 0.4581, 0.8013], ["O", 0.4927, 0.2082, 0.8445], ["O", 0.9186, 0.2959, 0.6227], ["O", 0.5151, 0.3937, 0.5727], ["O", 0.7415, 0.0428, 0.9574], ["Ti", 0.4685, 0.2383, 0.7267], ["O", 0.4477, 0.1688, 0.5579], ["Zr", 0.0616, 0.6246, 0.894], ["Zr", 0.3264, 0.3148, 0.5649], ["Zr", 0.3396, 0.6338, 0.9054], ["O", 0.2726, 0.9658, 0.555], ["O", 0.7638, 0.7097, 0.5039], ["O", 0.8862, 0.8778, 0.4665], ["O", 0.538, 0.8429, 0.7006], ["Ti", 0.5426, 0.0598, 0.8227], ["O", 0.1159, 0.3099, 0.6809], ["Ti", 0.7802, 0.2781, 0.7587], ["O", 0.5215, 0.5459, 0.4981], ["O", 0.6427, 0.0166, 0.8668], ["O", 0.0156, 0.547, 0.5034], ["O", 0.7339, 0.2593, 0.896], ["O", 0.0466, 0.2198, 0.9602]]}, "definitions": "The barrier for holes is the channel's valence edge less the insulator's, and that for electrons is the insulator's conduction edge less the channel's. By our own rule, the glass's valence edge passes over one filled level for every 20 anions, which in oxides usually puts it 0.2 to 0.7 eV under the highest, and with nitrogen can put it further. Its conduction edge passes over up to as many empty levels that are spread over fewer than ten atoms.", "run_times": ["r²SCAN and HSE06 on the channel's crystal in our DFT code (8 atoms): 26 s on 16 vCPUs (Intel Xeon).", "melt, quench and vibrations of the glass with PET-MAD, 6 runs (99 atoms): 1,515 to 1,631 s each on 4 vCPUs (AMD EPYC).", "r²SCAN relaxation of the glass in our DFT code, 6 runs (99 atoms): 95 to 451 s each on 16 vCPUs (AMD EPYC, Intel Xeon).", "levels of the glass in our DFT code, once with HSE06 and twice with dielectric-dependent PBE0, 6 runs (99 atoms): 178 to 382 s each on 16 vCPUs (AMD EPYC, Intel Xeon).", "melt and quench of the insulator on the channel with PET-MAD, 10 runs (215 atoms): 474 to 1,211 s each on 16 vCPUs (AMD EPYC, Intel Xeon).", "r²SCAN relaxation of the stack in our DFT code, 10 runs (215 atoms): 147 to 498 s each on 16 vCPUs (AMD EPYC, Intel Xeon)."]}